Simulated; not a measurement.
{"formula": "BeGaF5", "space_group": "C2/c", "property": "refractive index and optical absorption", "method": {"name": "r²SCAN by independent particles, moved to HSE06's gap, without excitons, local fields, phonons or spin–orbit coupling", "program": "dft", "known_error": "In our tests on 54 crystals with direct gaps over 1.2 eV, it missed the refractive index measured below the gap by 3% on average, while Abbe numbers were about a quarter too high, and absorption near the edge was often only half the measured."}, "notes": ["The onsets rest on HSE06's gap, which is too narrow in such halides, and leave out excitons, which lower a real edge and so take back part of that error. In our tests on five, that gap lay from 1.5 eV under the measured edge of absorption to 0.3 above it.", "The remaining notes are on the crystal's structure and ground state.", "The gap of a halide in r²SCAN is typically 25 to 35% too narrow, by our tests."], "values": {"refractive_index_at_long_wavelengths": 1.38, "electronic_permittivity": 1.9, "refractive_index_at_589_nm": 1.38, "birefringence_at_long_wavelengths": 0.004, "birefringence_at_589_nm": 0.004, "abbe_number": 120, "onset_of_direct_absorption_at_1_per_μm_eV": 9.44, "onset_above_band_gap_eV": 0.5, "onset_of_direct_absorption_at_10_per_μm_eV": 9.73, "direct_absorption_at_589_nm_per_μm": 0, "efficiency_of_an_ideal_solar_cell_0.5_μm_thick_by_direct_absorption_percent": 0.0}, "structure": {"cell": {"a": 6.665, "b": 7.93, "c": 7.082, "beta": 116.17}, "sites": [["Be", "4e", 0, 0.3317, 0.25], ["Ga", "4a", 0, 0, 0], ["F", "4e", 0, 0.9181, 0.25], ["F", "8f", 0.0815, 0.2164, 0.12], ["F", "8f", 0.1946, 0.4436, 0.401]], "relaxed_in": "r²SCAN", "starting_structure": "a calculated one, made by putting other elements into a structure from the Materials Project or the Crystallography Open Database and relaxing it with the learned potential PET-OMat"}, "ground_state": {"method": "r²SCAN", "program": "dft", "energy_above_hull_meV_per_atom": 10, "magnetic_order": "none"}, "notes_on_the_results": {"notes": ["Every transition is moved up by 1.53 eV, which makes the least direct gap 8.93 eV, as in HSE06. That is also its band gap.", "The transition across r²SCAN's least direct gap, at Γ, is forbidden or nearly so: its Kane energy 2|p|²/m is under 0.01 eV. The first transition at that point whose mean Kane energy is 1 eV or more lies 0.57 eV higher.", "Direct absorption that is under 1 per μm, but can still matter in a thick piece, begins at the least direct gap of 8.93 eV.", "Some polarisation reaches 1 per μm at 9.31 eV, and at 9.50 eV all of them do, a spread of 0.19 eV. The first polarisation lies along a and the last nearly perpendicular to the ab plane, 79° apart.", "Up to 16 eV, the mean ε₂, smoothed by 0.1 eV, has a peak of 0.95 at 10.8 eV."]}, "run_times": {"this_property": ["HSE06 single point with band energies (14 atoms, 45 k-points, bands at 5 k-points): 24 s on 16 vCPUs (Intel Xeon).", "r²SCAN single point with independent-particle optics (14 atoms, 120 k-points, 94 bands, k·p interpolation between the k-points): 30 s on 4 vCPUs (AMD EPYC).", "r²SCAN single point with independent-particle optics (14 atoms, 120 k-points, 1 k-point for the optics, 30 empty bands): 12 s on 4 vCPUs (AMD EPYC).", "Together these used 9.2 vCPU-minutes."]}}